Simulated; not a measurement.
{"step": "Si(CH3)(OH)* → CH3* + SiOH*", "face": "Mo(110)", "about": "Part of a network of reactions for the thermal atomic layer deposition of Mo on itself. The slab was cut from the crystal at rev-vdW-DF2's lattice (a = 3.149 Å), and is 6.7 Å thick, with its lowest 50% of atoms held. In rev-vdW-DF2's tests of this slab with Cl, CO and an adatom, a finer k-mesh than the energies' moved an energy of adsorption by up to 0.03 eV (1.5%), a wider cell (where the site was the same) by 0.02 eV (0.8%), and more held layers by 0.02 eV (0.9%), where the percentages are of those energies' mean size. ", "method": "Plane-wave PAW DFT in our DFT code. rev-vdW-DF2 made the structures and vibrations, from starts that learned potentials proposed, and r²SCAN+rVV10, optB88-vdW and RPBE are single points on those structures. optB88-vdW is close kin to rev-vdW-DF2, so their agreement shows little, and RPBE has no dispersion, so it binds large fragments too weakly. A star marks what is adsorbed. Each fragment is alone in its cell on a clean face, where a film that grows is crowded and rough. Energies are electronic, with no zero-point energy unless they say so. The slab is Mo64, with its lowest 32 atoms held, in a cell of 1.12 nm² by 25 Å, with a dipole correction. Its k-mesh is 2×2 shifted for structures and 3×3 for energies, which are extrapolated from a Gaussian smearing of 0.2 eV. Each energy had a search for lower electronic states. rev-vdW-DF2's also tested for a magnet, and the other methods have spin only where it found one. Wavenumbers are with the slab held still, so by the reduced mass the stretch of a bond to one of its atoms is too low, by up to about half where that atom is much the lighter. Reactants and products are each at their lowest found, and apart, from runs that aren't among those timed here. Atoms count as bonded within 1.22 times the sum of their covalent radii plus 0.1 Å, and hollows of different stacking aren't told apart.", "search": "The learned potential PET-MAD began 18 scans and 40 guesses with the bonds half made, and refined the lowest, which it also tried at 24 other places. Another learned potential climbed from 32 copies of the lowest tops. DFT tried 4 of the lowest paths, and a lower one may exist. Moves between sites and conformers are taken to be faster than the step. One calculator jumped between all these structures, which is the likely cause of any warning on its trajectory's energy.", "known_errors": ["Against 15 barriers of small molecules on Ru, Rh, Ir and NiAl, derived from measurements (three are those of functionals that match molecular beams, one of them RPBE), the mean absolute error was 0.41 eV (46% of the mean size) in rev-vdW-DF2, 0.50 (55%) in r²SCAN+rVV10, 0.35 (39%) in optB88-vdW and 0.16 (18%) in RPBE. On average rev-vdW-DF2 put the 7 from the gas 0.56 eV (77%) too low, the 5 splittings on the surface 0.29 eV (31%) too low and the 3 recombinations 0.28 eV (22%) too high. In rev-vdW-DF2, 29 differences between them of over 0.2 eV (0.87 on average) were 58% off, and 86% had the right sign. So rev-vdW-DF2 missed our pass mark (0.2 eV and 25%, with differences under 50% off and 85% right in sign). RPBE met it. Trends between faces are barely tested. No measured case had a halogen, a precursor or a large ligand, or was on Mo or a silicide.", "A random 162 steps were searched again on PET-MAD alone, about three times as hard and from another seed. In rev-vdW-DF2 its top was over 0.1 eV lower (about 14% of a typical barrier) in 24, and that much higher in 11. Only 10 of the lower ones were converged saddles that lead to the products, and those were at most 0.5 eV lower.", "As a test of the program alone, VASP made r²SCAN+rVV10 single points on the same structures for 1099 steps of smaller fragments without spin. Its barriers differed from our DFT code's by a mean 0.004 eV (0.6% of their mean size), and by at most 0.03."], "outcome": "The top is a saddle that was converged on DFT's forces, with a negative curvature along its mode. DFT relaxations from its two sides gave the structures before and after it. Those could stop at 0.05 eV/Å, so either may be a shelf and no true minimum.", "top_above_the_reactants_eV": {"rev-vdW-DF2": 0.58, "r²SCAN+rVV10": 0.57, "optB88-vdW": 0.63, "RPBE": 0.55, "range": "0.08 eV, 14% of their mean size (0.06 eV without RPBE)"}, "reaction_energy_eV": {"rev-vdW-DF2": -0.46, "r²SCAN+rVV10": -0.53, "optB88-vdW": -0.37, "RPBE": -0.44, "range": "0.16 eV, 36% of their mean size (0.16 eV without RPBE)", "signs": "agree"}, "rates": {"about": "By transition-state theory, at kT/h over the highest in free energy of the top and the two sides, with no tunnelling, diffusion or count of equivalent paths. Where two fragments meet, a constant is per site, and is to be multiplied by both coverages. The adsorbate's atoms vibrate harmonically on a rigid slab, with imaginary modes and those under 50 cm⁻¹ raised to that, which understates the entropy of what is loosely bound.", "°C": [200, 300, 400], "forward": {"rev-vdW-DF2_zero_point_change_to_the_top_eV": -0.05, "rev-vdW-DF2_prefactor_over_the_top_at_300_°C_per_s": "5.5e+12", "log10_rate_constant_per_s": {"rev-vdW-DF2": [7.1, 8.1, 8.8], "r²SCAN+rVV10": [7.1, 8.2, 8.9], "optB88-vdW": [6.5, 7.6, 8.4], "RPBE": [7.3, 8.3, 9.0], "range": [0.8, 0.7, 0.6], "range_without_RPBE": [0.6, 0.6, 0.5]}}, "backward": {"rev-vdW-DF2_zero_point_change_to_the_top_eV": 0.04, "rev-vdW-DF2_prefactor_over_the_top_at_300_°C_per_s": "4.8e+12", "log10_rate_constant_per_s": {"rev-vdW-DF2": [1.3, 3.3, 4.7], "r²SCAN+rVV10": [0.5, 2.7, 4.2], "optB88-vdW": [1.6, 3.5, 4.9], "RPBE": [1.7, 3.6, 5.0], "range": [1.2, 0.9, 0.8], "range_without_RPBE": [1.1, 0.8, 0.7]}}}, "in_rev-vdW-DF2": {"apart": {"Si(CH3)(OH)*": "Si to 3 Mo; O to 2 Mo", "CH3*": "C to 3 Mo", "SiOH*": "Si to 4 Mo"}, "along_the_path": {"before": {"eV_against_the_top_on_the_structures_mesh": -0.3, "parting_C1–Si5_Å": 1.92, "bonded": "C to 1 Mo; Si to 3 Mo"}, "top": {"eV_against_the_top_on_the_structures_mesh": 0.0, "parting_C1–Si5_Å": 2.16, "bonded": "C to 1 Mo; Si to 4 Mo"}, "after": {"eV_against_the_top_on_the_structures_mesh": -0.99, "parting_C1–Si5_Å": 3.53, "bonded": "C to 3 Mo; H to 1 Mo; Si to 4 Mo"}}, "at_the_top": {"bonds_to_the_slab_Å": {"C1–Mo(s)": [2.45], "Si5–Mo(s)": [2.46, 2.47, 2.77, 3.0]}, "own_bonds_Å": {"C1–H2": 1.11, "C1–H3": 1.1, "C1–H4": 1.12, "C1–Si5": 2.16, "Si5–O6": 1.67, "O6–H7": 0.97}, "bader_charge_e": -0.39, "bader_charges_e": {"C1": -0.56, "H2": 0.07, "H3": 0.04, "H4": -0.04, "Si5": 0.9, "O6": -1.38, "H7": 0.57}, "work_function_eV": {"clean": 4.84, "with_it": 4.59}, "d_band_centre_of_the_bonded_atoms_when_clean_eV": -0.21, "largest_move_of_a_slab_atom_Å": 0.08, "wavenumbers_cm-1": "142i 75 123 139 153 206 233 323 345 387 634 659 818 859 1213 1316 1381 2685 2912 3020 3693", "structure_Å": "C1 0.00 0.00 2.35; H2 0.68 0.26 3.19; H3 -1.00 -0.16 2.78; H4 0.44 -1.00 2.08; Si5 0.40 2.07 1.87; O6 0.32 2.45 3.50; H7 0.44 3.40 3.66; Mo(s) -0.46 0.69 0.04; Mo(s) -1.32 3.29 0.07; Mo(s) 2.36 0.77 0.02; Mo(s) 1.44 3.33 0.02"}}, "run_times": ["a search for a fragment's poses with the learned potential PET-MAD (71 atoms): 316 s on 16 vCPUs (Intel Xeon).", "a search for a step's saddles with the learned potential PET-MAD (71 atoms): 855 s on 16 vCPUs (Intel Xeon).", "rev-vdW-DF2 search for a saddle and its ends in our DFT code, with the learned potential PET-MAD choosing the steps, 2 runs (71 atoms): 682 to 723 s each on 16 vCPUs (AMD EPYC).", "rev-vdW-DF2 relaxation of a slab in our DFT code (64 atoms): 29 s on 16 vCPUs (AMD EPYC).", "rev-vdW-DF2 single point on a slab in our DFT code, with a search for lower electronic states, 3 runs (64 to 71 atoms): 20 to 336 s each on 16 vCPUs (AMD EPYC).", "r²SCAN+rVV10 single point on a slab in our DFT code, with a search for lower electronic states, 2 runs (64 to 71 atoms): 166 s each on 16 vCPUs (AMD EPYC).", "optB88-vdW single point on a slab in our DFT code, with a search for lower electronic states, 2 runs (64 to 71 atoms): 41 to 48 s each on 16 vCPUs (AMD EPYC).", "RPBE single point on a slab in our DFT code, with a search for lower electronic states, 2 runs (64 to 71 atoms): 44 to 45 s each on 16 vCPUs (AMD EPYC).", "searches for saddles and their ends with a learned potential, and not DFT (71 atoms): 23 s on one shared H100.", "rev-vdW-DF2 force constants of an adsorbate by finite differences in our DFT code, 2 runs (71 atoms): 289 to 355 s each on 16 vCPUs (AMD EPYC)."]}